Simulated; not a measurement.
{"formula": "Zr2Te3", "space_group": "P2_1/m", "property": "plasma frequency and Fermi velocity", "method": {"name": "r²SCAN+rVV10", "program": "The DFT code and BoltzTraP2 26.3.1", "known_error": "In our tests on 28 metals, its plasma frequencies missed the measured ones by 13% in the median and were mostly too high, most of all in the magnets Fe and FeSn, at 1.7 and 2.6 times the measured."}, "notes": ["BoltzTraP2 interpolated the bands from 4108 irreducible k-points. The sums over the Fermi surface are at 300 K, without spin–orbit coupling. The plasma frequency is Drude's, unscreened. All electrons are taken to have one mean free path λ, which isn't calculated. Correlations that make electrons heavier are left out."], "caution": "Some of these results are doubtful; see the notes after them.", "structure": {"cell": {"a": 7.273, "b": 4.012, "c": 10.116, "beta": 104.3}, "sites": [["Zr", "2e", 0.1332, 0.25, 0.1555], ["Zr", "2e", 0.2843, 0.25, 0.4944], ["Te", "2e", 0.5282, 0.25, 0.3117], ["Te", "2e", 0.7413, 0.25, 0.0074], ["Te", "2e", 0.9814, 0.25, 0.6622]], "relaxed_in": "r²SCAN+rVV10", "starting_structure": "a calculated one from the Alexandria database"}, "values": {"plasma_frequency_eV": 0.95, "rms_fermi_velocity_1e5_m_per_s": 2.37, "resistivity_times_mean_free_path_1e-16_ohm_m2": 144, "lowest_plasma_frequency_eV": 0.66, "highest_plasma_frequency_eV": 1.1, "resistivity_times_mean_free_path_along_best_axis_1e-16_ohm_m2": 109, "resistivity_times_mean_free_path_along_worst_axis_1e-16_ohm_m2": 246}, "ground_state": {"method": "r²SCAN+rVV10", "program": "dft", "energy_above_hull_meV_per_atom": 4, "magnetic_order": "none"}, "notes_on_the_results": {"notes": ["The plasma frequency is 1.10 eV along b, 1.02 at 12° from the normal to the ab plane and 0.66 at 12° from a, with a root mean square of 0.95. On their own k-mesh, these sums have 0.17 states per eV and atom at the Fermi level.", "The resistivity times λ is 109 × 10⁻¹⁶ Ω m² along b, 131 at 15° from the normal to the ab plane and 246 at 15° from a, with a harmonic mean of 144.", "In this method it has few carriers, whose number rests on a slight overlap of the bands, so these figures are only rough."]}, "run_times": {"this_property": ["r²SCAN+rVV10 single point with band energies, 11 runs (10 atoms, 150 k-points): from 12 s (bands at 84 k-points) to 65 s (bands at 1,472 k-points) on 16 vCPUs (AMD EPYC), summing to 5.9 min.", "BoltzTraP2, band interpolation and Boltzmann transport, 4 runs (10 atoms, 5 bands): from 2 s (84 irreducible k-points) to 9 s (1,472 irreducible k-points) on 4 vCPUs (AMD EPYC), summing to 16 s.", "BoltzTraP2, band interpolation and Boltzmann transport (10 atoms, 5 bands, 4,108 irreducible k-points): 38 s on 32 vCPUs (AMD EPYC).", "Together these used 1.9 vCPU-hours."]}}